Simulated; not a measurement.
{"formula": "Na3As", "space_group": "Fm-3m", "property": "elastic stiffness", "method": {"name": "r²SCAN, from the stresses under strains of about 1% with the atoms relaxed, at 0 K", "program": "dft", "known_error": "In our tests of r²SCAN on semiconductors and insulators without moments, the bulk modulus was typically 6% from the measured one (167 crystals), and the shear modulus 4%, mostly too high (57)."}, "notes": ["The constants are the independent ones, in Voigt's notation.", "The first three moduli are a polycrystal's, as Hill's means of Reuss's and Voigt's bounds, and they give the sound speeds and the Debye temperature. The hydrostatic bulk modulus is a single crystal's, in the limit of zero pressure. The minimum conductivity is Cahill's estimate of what vibrations alone would carry in the same solid fully disordered, at high temperature, and isn't the crystal's.", "An elastically stable crystal can still have unstable vibrations.", "The remaining notes are on the crystal's structure and ground state.", "A real form can lie above another if it is made at high pressure or temperature. DFT can also misrank two forms, as r²SCAN puts rutile above anatase, and hcp Co above bcc."], "caution": "Some of these results are doubtful; see the notes after them.", "structure": {"cell": {"a": 7.075}, "sites": [["Na", "4a", 0, 0, 0], ["Na", "8c", 0.25, 0.25, 0.25], ["As", "4b", 0.5, 0.5, 0.5]], "relaxed_in": "r²SCAN", "starting_structure": "a calculated one from the Materials Project"}, "values": {"bulk_modulus_GPa": 27.5, "shear_modulus_GPa": 15.5, "young_modulus_GPa": 39.1, "poisson_ratio": 0.26, "elastically_stable": true, "elastic_constants_GPa": {"C11": 34.3, "C12": 24.1, "C44": 31.1}, "density_g_per_cm3": 2.7, "hydrostatic_bulk_modulus_GPa": 27.5, "bulk_modulus_bounds_GPa": [27.5, 27.5], "shear_modulus_bounds_GPa": [10.3, 20.7], "universal_anisotropy_index": 5.1, "bulk_over_shear_modulus": 1.77, "young_moduli_along_x_y_z_GPa": [14.4, 14.4, 14.4], "linear_compressibilities_along_x_y_z_per_TPa": [12.1, 12.1, 12.1], "longitudinal_sound_speed_km_per_s": 4.22, "transverse_sound_speed_km_per_s": 2.4, "mean_sound_speed_km_per_s": 2.66, "debye_temperature_K": 283, "minimum_lattice_thermal_conductivity_W_per_m_K": 0.64}, "measured": ["Measured on Na3As (α, P63/mmc): bulk modulus 24.5 GPa.", "Measured on Na3As (β): bulk modulus 35.4 GPa.", "Measured on Na3As (P63/mmc): density 2.36 g/cm³.", "Measured on Na3As (P63/mmc): density 2.37 g/cm³ (X-ray density).", "Measured on Na3As (Na3As type, P63/mmc): density 2.37 g/cm³ (X-ray density)."], "ground_state": {"method": "r²SCAN", "program": "dft", "energy_above_hull_meV_per_atom": 43, "magnetic_order": "none"}, "notes_on_the_results": {"notes": ["The crystal is so anisotropic that its polycrystal's shear modulus, and what follows from that, is only a rough guide.", "The remaining notes are on the crystal's structure and ground state.", "The crystal lies 43 meV per atom above another structure of this formula, one from the Materials Project in space group P6_3cm.", "At its size, the gap in r²SCAN is typically 20 to 40% too narrow, by our tests, and can be under half the real one."]}, "run_times": {"this_property": ["r²SCAN relaxation in a fixed cell for the elastic constants, 2 runs (4 atoms, 8×8×8 k-mesh, 3 steps): 11 to 12 s each on 4 vCPUs (AMD EPYC)."]}}